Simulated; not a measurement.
{"formula": "La3FeWO6S3", "space_group": "P6_3/m", "property": "relaxed structure and formation energy", "method": {"name": "r²SCAN", "program": "dft", "known_error": "On oxides and halides in our tests, it missed measured formation enthalpies by 0.07 eV per atom and volumes by 1% on average. Its competing phases and elements may have used any of our builds. Put on one zero, their energies agreed within 0.13 meV per atom in nine of ten, but about one magnetic run in fifty ended in another state."}, "notes": ["A learned potential took the relaxation's first steps, and DFT finished it. No distortion of lower symmetry was looked for, except any that an order of spins or orbitals brings, so the crystal may be unstable against one.", "The values with spin–orbit coupling rest on a further run, with no atom moved and the spins started along c. All the others leave it out.", "The hull is built from a list of measured and predicted phases of these elements, in the same method. Most of those were relaxed by a learned potential and then loosely by DFT, which in a few left the potential's cell as it was.", "In our tests the cohesive energies of 22 transition metals missed by 0.4 eV per atom on average, and a compound carries its elements' errors in proportion.", "Our list of phases has no other structure of this formula, so none was compared.", "r²SCAN can choose the wrong magnetic order, or give one to a crystal that really has none."], "caution": "Some of these results are doubtful; see the notes after them.", "values": {"formation_energy_eV_per_atom": -2.701, "energy_above_hull_meV_per_atom": 0, "cohesive_energy_eV_per_atom": 6.3, "band_gap_eV": 0.98, "gap_is_direct": true, "least_direct_gap_eV": 0.98, "density_g_per_cm3": 6.55, "volume_Å3_per_atom": 15.36, "magnetic_order": "antiferromagnetic", "kind_of_order_is_decided_in_this_method": true, "net_moment_μB_per_formula_unit": 0.0, "formation_energy_with_spin_orbit_eV_per_atom": -2.697, "band_gap_with_spin_orbit_eV": 0.95, "dimensions_of_bonding": 3, "is_polar": false, "nearest_neighbours_Å": {"W–O": 1.93, "Fe–S": 2.42, "La–O": 2.44}, "neighbours": {"La": "6 O (2 at 2.44, 2 at 2.54 and 2 at 2.74 Å) and 4 S (1 at 3.01, 1 at 3.10 and 2 at 3.17 Å)", "Fe": "6 S at 2.42 Å and 2 Fe at 2.77 Å [FeS₆ octahedron]", "W": "6 O at 1.93 Å [WO₆ trigonal prism]", "O": "1 W at 1.93 Å and 3 La (1 at 2.44, 1 at 2.54 and 1 at 2.74 Å)", "S": "2 Fe at 2.42 Å (70° apart) and 4 La (1 at 3.01, 1 at 3.10 and 2 at 3.17 Å)"}, "shortest_distances_of_other_pairs_Å": {"La–W": 3.66, "La–Fe": 3.78}, "lowest_mixture_of_other_formulas": [{"formula": "La2W2O9", "space_group": "P2_1/c", "share_of_atoms": 0.398, "formation_energy_eV_per_atom": -3.036, "structure_is_by_analogy": true}, {"formula": "La2O2S", "space_group": "P-3m1", "share_of_atoms": 0.383, "formation_energy_eV_per_atom": -3.46, "structure_is_from": "the Materials Project"}, {"formula": "FeS2", "space_group": "Pnnm", "share_of_atoms": 0.112, "formation_energy_eV_per_atom": -0.518, "structure_is_from": "the Materials Project"}, {"formula": "Fe4S5", "space_group": "P4/n", "share_of_atoms": 0.076, "formation_energy_eV_per_atom": -0.563, "structure_is_from": "Alexandria"}, {"formula": "WS2", "space_group": "P6_3/mmc", "share_of_atoms": 0.031, "formation_energy_eV_per_atom": -0.907, "structure_is_from": "the Materials Project"}], "energy_above_that_mixture_meV_per_atom": -40}, "structure": {"cell": {"a": 9.465, "c": 5.545}, "sites": [["La", "6h", 0.4082, 0.089, 0.25], ["Fe", "2b", 0, 0, 0], ["W", "2c", "1/3", "2/3", 0.25], ["O", "12i", 0.1633, 0.5285, 0.0262], ["S", "6h", 0.045, 0.8171, 0.25]], "relaxed_in": "r²SCAN", "before_relaxation": {"source": "a calculated one from the Open Quantum Materials Database", "space_group": "P6_3/m", "cell": {"a": 9.452, "c": 5.514}, "sites": [["La", "6h", 0.4079, 0.0897, 0.25], ["Fe", "2b", 0, 0, 0], ["W", "2c", "1/3", "2/3", 0.25], ["O", "12i", 0.1617, 0.5269, 0.0229], ["S", "6h", 0.0468, 0.8154, 0.25]]}}, "notes_on_the_results": {"notes": ["Through its 6 O and 4 S, La shares faces with 4 La and 2 Fe, edges with 4 La and 3 W, and corners with 4 La and 2 Fe. Through its 6 S, Fe shares faces with 6 La and 2 Fe, and corners with 6 La. Through its 6 O, W shares edges with 9 La.", "The formation energy is relative to double hcp La, ferromagnetic bcc Fe, bcc W, O₂ molecules and orthorhombic S₈.", "The La₂W₂O₉ in the mixture lies 4 meV per atom below a measured form, which is in space group P-1 (COD 1507758).", "The FeS₂ in the mixture lies 11 meV per atom below its usual form, which is in space group Pa-3 (COD 7700358).", "The relaxed crystal is itself among the listed phases, one from the Materials Project, and the Materials Project or the COD lists a sample in its space group.", "The band gap is direct, at L. The conduction bands are as low at A, to within 0.01 eV.", "Without a U, the gap in r²SCAN of a compound with moments on an open d shell can be several times too narrow."]}, "run_times": {"relaxation_and_ground_state": ["The learned potential PET-OMat, first guess at the structure, which DFT may not use (28 atoms): 7 s on 4 vCPUs (Intel Xeon).", "r²SCAN single point (28 atoms, 45 k-points, spin-polarised): 32 s on 4 vCPUs (AMD EPYC).", "r²SCAN single point, 26 runs: from 13 s (28 atoms, 175 k-points, light settings) to 3.4 min (56 atoms, 144 k-points, spin-polarised, light settings) on 16 vCPUs (AMD EPYC), summing to 20 min.", "r²SCAN relaxation (28 atoms, 112 k-points, spin-polarised, 8 steps): 3.6 min on 16 vCPUs (AMD EPYC).", "r²SCAN single point, 6 runs (28 atoms, spin-polarised): from 29 s (54 k-points, light settings) to 72 s (252 k-points, light settings) on 16 vCPUs (AMD EPYC), summing to 5.5 min.", "r²SCAN relaxation, 7 runs (spin-polarised): from 33 s (28 atoms, 54 k-points, 6 steps) to 2.3 min (56 atoms, 60 k-points, 6 steps) on 16 vCPUs (AMD EPYC), summing to 8.6 min.", "r²SCAN single point with band energies, 3 runs (28 atoms, spin-polarised): from 22 s (36 k-points, bands at 10 k-points) to 59 s (112 k-points, bands at 62 k-points) on 16 vCPUs (AMD EPYC), summing to 2.0 min.", "r²SCAN+SOC single point with band energies (28 atoms, 36 k-points, bands at 10 k-points): 48 s on 16 vCPUs (AMD EPYC).", "Together these used 11 vCPU-hours."]}}